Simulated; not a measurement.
{"formula": "ZrNi4B", "space_group": "P6/mmm", "property": "orbital make-up of the electronic states", "method": {"name": "r²SCAN, with Löwdin's projections of the states", "program": "our DFT code", "known_error": "In our tests on 61 crystals, our DFT code and VASP agreed within 0.05 eV on a centre and 1 point on a share nine times in ten, but another choice of orbitals often changes a share by 10 to 60% of itself, and typically moves a centre by 0.1 eV, or by 0.3 for an early metal's d and 0.7 for a metal's p."}, "notes": ["Our DFT code projects the states on free atoms' orbitals, made orthogonal by Löwdin's method, and our own script averages over energy, so counts and shares are approximate.", "A shell's centre is the mean energy of the middle 80% of its filled states, over all its element's atoms, and its marks are the means around their 10% and 90% points. Its count includes its share of the bonds, so a formally empty shell has one too.", "Energies are from the Fermi level, and states are counted down to −12 eV, or −17 for Zr 4d and B 2p. A shell may have gaps between its marks, so its centre is a mean and needn't be a level. Weight in a distant band can pull a mark far out, and the centre too.", "Densities of states are of both spins, and are converged to about 5%, except beside narrow peaks and in dips. Those at the Fermi level are averaged over about 0.1 eV, so beside a steep edge they take in its tail.", "The rest of the states lies in shells that aren't named, such as most elements' outer s, or in no orbital, as between the atoms. Most metals' empty p shells aren't projected on, so their neighbours' counts and shares take in part of that weight."], "structure": {"cell": {"a": 4.794, "c": 6.913}, "sites": [["Zr", "1a", 0, 0, 0], ["Zr", "1b", 0, 0, 0.5], ["Ni", "2c", "1/3", "2/3", 0], ["Ni", "6i", 0.5, 0, 0.2887], ["B", "2d", "1/3", "2/3", 0.5]], "relaxed_in": "r²SCAN", "starting_structure": "a calculated one from the Alexandria database"}, "values": {"filled_shells": {"Zr 4d": {"electrons_per_atom": 3.0, "centre_eV": -2.99, "lower_mark_eV": -6.0, "upper_mark_eV": -0.7}, "Ni 3d": {"electrons_per_atom": 8.8, "centre_eV": -2.46, "lower_mark_eV": -4.4, "upper_mark_eV": -0.9}, "B 2p": {"electrons_per_atom": 2.7, "centre_eV": -4.85, "lower_mark_eV": -7.4, "upper_mark_eV": -1.5}}, "states_at_the_fermi_level_per_eV_per_atom": 0.51, "mean_states_per_eV_per_atom_in_ranges_from_the_fermi_level": {"−1.5 to 0 eV": 1.15, "−0.3 to 0 eV": 0.47, "0 to 0.3 eV": 0.54, "0 to 1.5 eV": 0.71}, "shares_at_the_fermi_level_percent": {"Ni 3d": 59, "Zr 4d": 18, "B 2p": 9, "the rest": 14}, "states_at_the_fermi_level_per_eV_per_atom_of_its_element": {"Zr 4d": 0.54, "Ni 3d": 0.45, "B 2p": 0.28}}, "ground_state": {"method": "r²SCAN", "program": "our DFT code", "energy_above_hull_meV_per_atom": 31, "magnetic_order": "none"}, "notes_on_the_results": {"notes": ["Within 1.5 eV of the Fermi level the density of states, per eV and atom and averaged over about 0.1 eV, is highest (1.95) at the lower end of that range. Within 1.5 eV of the Fermi level it is lowest (0.43) at −0.30 eV."]}, "run_times": {"this_property": ["Our DFT code, r²SCAN single point with density of states (12 atoms, 405 k-points, 2,560-point k-mesh for the density of states): 17 s on 16 vCPUs (AMD EPYC)."]}}